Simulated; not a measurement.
{"property": "how strain changes a hop's barrier", "host": "zinc-blende ZnTe", "formula": "ZnTe", "defect": "an interstitial P", "symbol": "P_i", "method": "Plane-wave PAW DFT, in a supercell of 256 sites with one k-point away from Γ, Gaussian smearing of 0.01 eV and no symmetry, at 0 K and without vibrations, dispersion or spin–orbit coupling. The starts are the lowest form and the highest saddle of the lowest path for long-range travel that a search with elastic bands had found in r²SCAN, without strain and with an older build. r²SCAN relaxed the atoms to 0.005 eV/Å without strain, and to 0.01 at each strain of the series. The saddle, to twice those forces, came from a minimum-mode search that tested its curvature and order once but not its ends, and was mostly followed by relaxations across that mode and our own Newton steps along it. HSE06, PBEsol and DD-r²SCAN each moved the atoms again, without strain. Each method has its own lattice and elastic constants, and its cutoff's middle is 450 eV in r²SCAN, 390 eV in HSE06, 390 eV in PBEsol and 450 eV in DD-r²SCAN. DD-r²SCAN is a dielectric-dependent global hybrid on r²SCAN, whose 12.7% of exact exchange is the inverse of r²SCAN's optical permittivity. Each relaxed cell was searched for lower electronic states. A strained one starts from the unstrained structure and magnetic order, so another form may come lower under strain. Dipoles come from the stress less the perfect supercell's, averaged over the defect's own symmetry. Charged formation energies have Kumagai and Oba's correction, with r²SCAN's static permittivity and its slope in the strain. Their dipoles take the band edge's own slope, in place of the program's estimated offset. A barrier is a plain difference of energies.", "known_error": "This kind missed its check against measurements. The main methods missed five measured migration volumes, all small, by 93% of their mean size on average. Only one was in a host with a gap, germanium, where r²SCAN has the right sign but over twice the size. No saddle's anisotropy was checked. A migration volume can depend on the supercell's size, mostly in oxides and Ge. In r²SCAN a larger supercell changed 13 of 77 migration volumes by over 10% and 0.5 Å³, with a median of 19% among those. Ten of them were among the 32 in oxides, and two among the five in Ge.", "definitions": "Strain and stress are positive in tension. The conventional cell's a lies along x and its b in the plane of x and y, and tensors are listed as xx, yy, zz, yz, xz and xy. The elastic dipole is minus the formation energy's slope in the strain, with the atoms' chemical potentials fixed. The relaxation volume is that energy's slope in the pressure, where 1 Å³ is 6.24 meV/GPa. It's the crystal's change of volume at a fixed number of sites. An atom's listed neighbours are only its nearest, and may leave out bonds that are over about a tenth longer. A charged defect's values depend on where its electrons go, and have the Fermi level tied to the valence band's top unless they name the conduction band. Where a strain splits either edge, dipoles and slopes take its mean. The barrier is the saddle's energy over the lowest form's, which needn't lie beside it, and leaves out the defect's formation. The migration dipole is the saddle's less the mean over the lowest form's orientations, and a positive migration volume means that pressure raises the barrier. Under biaxial strain the crystal is a film on the named plane with a free face, and under uniaxial stress a bar along the named direction with free sides, both by linear elasticity. Slopes are for the printed orientation under each equivalent plane or direction. The series takes at each sign the one that lowers the energy most, as if the defect could turn, and does so for the form and the saddle separately, so it gives the easiest copy of this hop, which needn't be enough for long-range travel. The barrier's slopes hold only while a strain splits the lowest form's orientations by less than kT.", "notes": ["This charge needn't be the stable one at a given Fermi level.", "In r²SCAN the program doubted the state or energy of the saddle (replaced_spins).", "PBEsol has no value for the saddle, since its run didn't finish.", "In r²SCAN the search for lower electronic states lowered the saddle by 0.04 eV, and the values are for that lower state.", "At a volume change of -1.5% in r²SCAN, the saddle may have changed its form, as its spin moved and its energy is 44 meV lower than the stresses account for.", "At a volume change of -1.5% in r²SCAN, the search took the saddle to another electronic state, 0.01 eV lower.", "At a volume change of +1.5% in r²SCAN, the saddle may have changed its form, as an atom moved 0.18 Å, its spin moved and its energy is 46 meV lower than the stresses account for.", "At a volume change of +1.5% in r²SCAN, the search took the saddle to another electronic state, 0.02 eV lower.", "At a biaxial strain of -2% in r²SCAN, the saddle may have changed its form, as an atom moved 0.20 Å and its spin moved.", "At a biaxial strain of -1% in r²SCAN, the saddle may have changed its form, as an atom moved 0.18 Å, its spin moved and its energy is 43 meV lower than the stresses account for.", "At a biaxial strain of -1% in r²SCAN, the search took the saddle to another electronic state, 0.01 eV lower.", "At a biaxial strain of +1% in r²SCAN, the saddle may have changed its form, as an atom moved 0.20 Å, its spin moved and its energy is 43 meV lower than the stresses account for.", "At a biaxial strain of +1% in r²SCAN, the search took the saddle to another electronic state, 0.01 eV lower.", "At a biaxial strain of +2% in r²SCAN, the saddle may have changed its form, as an atom moved 0.23 Å and its spin moved.", "At a uniaxial strain of -1% in r²SCAN, the saddle may have changed its form, as an atom moved 0.17 Å, its spin moved and its energy is 47 meV lower than the stresses account for.", "At a uniaxial strain of -1% in r²SCAN, the search took the saddle to another electronic state, 0.02 eV lower.", "At a uniaxial strain of +1% in r²SCAN, the saddle may have changed its form, as an atom moved 0.20 Å, its spin moved and its energy is 46 meV lower than the stresses account for.", "At a uniaxial strain of +1% in r²SCAN, the search took the saddle to another electronic state, 0.02 eV lower."], "host_crystal": {"space_group": "F-43m", "a_b_c_Å": {"r²SCAN": [6.114, 6.114, 6.114], "HSE06": [6.146, 6.146, 6.146], "PBEsol": [6.066, 6.066, 6.066], "DD-r²SCAN": [6.111, 6.111, 6.111]}, "volume_per_atom_Å3": {"r²SCAN": 28.57, "HSE06": 29.02, "PBEsol": 27.9, "DD-r²SCAN": 28.53}, "bulk_modulus_GPa": {"r²SCAN": 50, "HSE06": 48, "PBEsol": 50, "DD-r²SCAN": 51}, "elastic_constants_in_r²SCAN_GPa": {"C11": 72, "C12": 39, "C44": 34}, "band_gap_eV": {"r²SCAN": 1.8, "HSE06": 2.16, "PBEsol": 1.24, "DD-r²SCAN": 2.5}, "gap_under_pressure_meV_per_GPa": {"r²SCAN": 101.0, "HSE06": 109.3, "PBEsol": 94.1, "DD-r²SCAN": 105.4}}, "lowest_form": {"charge": 1, "net_spin_μB": 0, "structure_in_r²SCAN": {"point_group_within_0.04_Å": "m", "in_words": "One P lies between the sites, with 1 Zn at 2.25 Å and 2 Te at 2.54 Å. One Zn has 1 P at 2.25 Å and 2 Te at 2.52 to 2.57 Å, and lies 0.92 Å from a site of Zn, which in the perfect crystal has 4 neighbours at a mean 2.65 Å. The host's other largest moves are Te by 0.54 Å, Te by 0.34 Å and Te by 0.34 Å.", "nearest_atoms_Å": ["Zn 0.30 -0.30 1.05", "P -0.30 0.30 -1.05", "Te 1.98 -1.98 1.86", "Te -1.18 -1.99 -1.72", "Te 1.99 1.18 -1.72", "Te -1.35 1.35 2.14"]}, "Bader_charges_and_volumes_in_r²SCAN": "P -0.34 e and 24.1 Å³; Zn +0.57 e and 18.9 Å³; the perfect host's Te -0.61 e and 40.1 Å³; the perfect host's Zn +0.61 e and 17.0 Å³", "elastic_dipole_eV": {"r²SCAN": [7.4, 7.4, 14.8, 0.8, -0.8, -1.7], "HSE06": [6.8, 6.8, 14.3, 0.8, -0.8, -1.8], "PBEsol": [6.8, 6.8, 13.8, 0.7, -0.7, -1.4], "DD-r²SCAN": [7.4, 7.4, 15.1, 0.9, -0.9, -1.8]}, "relaxation_volume_Å3": {"r²SCAN": 31.7, "HSE06": 31.3, "PBEsol": 29.1, "DD-r²SCAN": 31.3}, "relaxation_volume_with_the_Fermi_level_at_the_conduction_band_Å3": {"r²SCAN": 47.9, "HSE06": 48.9, "PBEsol": 44.2, "DD-r²SCAN": 48.2}}, "saddle": {"charge": 1, "net_spin_μB": 0, "structure_in_r²SCAN": {"point_group_within_0.04_Å": "m", "in_words": "One P lies between the sites, with 1 Zn at 2.34 Å and 1 Te at 2.38 Å. One Te has 1 P at 2.38 Å, 1 Zn at 2.68 Å and 2 Zn at 2.85 Å, and lies 1.01 Å from a site of Te, which in the perfect crystal has 4 neighbours at a mean 2.65 Å. The host's other largest moves are Zn by 0.45 Å, Zn by 0.33 Å and Te by 0.30 Å.", "nearest_atoms_Å": ["Te -0.84 -0.84 0.05", "P 0.84 0.84 -0.05", "Zn 1.57 1.57 2.05", "Zn -1.96 -1.96 2.21", "Zn 1.45 -1.88 -1.30", "Zn -1.88 1.44 -1.30", "Te 3.10 3.09 0.45"]}, "Bader_charges_and_volumes_in_r²SCAN": "P -0.35 e and 25.9 Å³; Te -0.16 e and 35.4 Å³", "elastic_dipole_eV": {"r²SCAN": [9.6, 9.6, 8.7, 0.6, 0.6, 3.7], "HSE06": [9.3, 9.3, 8.2, 0.6, 0.6, 3.2], "DD-r²SCAN": [10.1, 10.1, 9.1, 0.9, 0.9, 3.8]}, "relaxation_volume_Å3": {"r²SCAN": 30.0, "HSE06": 30.2, "DD-r²SCAN": 30.8}, "relaxation_volume_with_the_Fermi_level_at_the_conduction_band_Å3": {"r²SCAN": 46.2, "HSE06": 47.7, "DD-r²SCAN": 47.7}}, "hop": {"largest_moves_between_its_ends": "P by (1.4, -1.4, 0.0) Å", "barrier_eV": {"r²SCAN": 0.77, "HSE06": 0.86, "DD-r²SCAN": 0.82}, "migration_dipole_eV": {"r²SCAN": [-0.2, -0.2, -1.2, 0.6, 0.6, 3.7], "HSE06": [0.0, 0.0, -1.1, 0.6, 0.6, 3.2], "DD-r²SCAN": [0.2, 0.2, -0.9, 0.9, 0.9, 3.8]}, "migration_volume_Å3": {"r²SCAN": -1.7, "HSE06": -1.2, "DD-r²SCAN": -0.6}, "slopes_of_the_barrier": {"meV_per_%_of_biaxial_strain": {"(0 0 1)": {"r²SCAN": -8, "HSE06": -12, "DD-r²SCAN": -13}, "(0 1 0), (1 0 0)": {"r²SCAN": 11, "HSE06": 11, "DD-r²SCAN": 9}}, "meV_per_%_of_strain_under_uniaxial_stress": {"[1 1 0]": {"r²SCAN": -42, "HSE06": -38, "DD-r²SCAN": -45}, "[1 -1 0]": {"r²SCAN": 34, "HSE06": 26, "DD-r²SCAN": 32}, "[1 0 -1], [0 1 -1]": {"r²SCAN": 11, "HSE06": 11, "DD-r²SCAN": 13}, "[0 1 1], [1 0 1]": {"r²SCAN": 0, "HSE06": 0, "DD-r²SCAN": -5}}}, "classical_rates_with_an_assumed_prefactor_of_1e13_per_s": {"at_400_°C": {"log10_of_hops_per_s": {"r²SCAN": 7.2, "HSE06": 6.6, "DD-r²SCAN": 6.8}, "factor_at_1_GPa_of_pressure": {"r²SCAN": 1.2, "HSE06": 1.1, "DD-r²SCAN": 1.1}, "range_of_the_methods_in_decades": 0.7}}}, "agreement_of_the_methods": "Each of the defect's volumes and slopes has 3 to 4 methods. Of the 10 that aren't close to zero, they agree on every sign, and their range is a median 15% of the largest size.", "series_in_r²SCAN": {"hydrostatic_pressure": {"volume_change_%": [-1.5, 0.0, 1.5], "pressure_GPa": [0.77, 0.0, -0.72], "lowest_form": {"mean_distance_from_P_to_its_1_nearest_Zn_Å": [2.251, 2.255, 2.259]}, "saddle": {"mean_distance_from_P_to_its_1_nearest_Zn_Å": [2.377, 2.341, 2.388]}, "barrier_eV": [0.72, 0.772, 0.734]}, "biaxial_strain_on_(0 0 1)_unless_another_is_named": {"strain_%": [-2.0, -1.0, 0.0, 1.0, 2.0], "stress_GPa": [-1.47, -0.71, 0.0, 0.66, 1.27], "volume_change_per_unit_strain": 0.91, "lowest_form": {"plane": ["(0 0 1)", "(0 0 1)", null, "(0 1 0)", "(0 1 0)"], "mean_distance_from_P_to_its_1_nearest_Zn_Å": [2.257, 2.256, 2.255, 2.258, 2.261]}, "saddle": {"plane": ["(0 1 0)", "(0 1 0)", null, "(0 0 1)", "(0 0 1)"], "mean_distance_from_P_to_its_1_nearest_Zn_Å": [2.365, 2.374, 2.341, 2.379, 2.375]}, "barrier_eV": [0.916, 0.822, 0.772, 0.774, 0.818]}, "uniaxial_stress_along_[1 1 0]_unless_another_is_named": {"strain_%": [-1.0, 0.0, 1.0], "stress_GPa": [-0.69, 0.0, 0.66], "volume_change_per_unit_strain": 0.45, "lowest_form": {"direction": ["[1 1 0]", null, "[1 0 -1]"], "mean_distance_from_P_to_its_1_nearest_Zn_Å": [2.256, 2.255, 2.256]}, "saddle": {"direction": ["[1 -1 0]", null, "[1 1 0]"], "mean_distance_from_P_to_its_1_nearest_Zn_Å": [2.383, 2.341, 2.378]}, "barrier_eV": [0.759, 0.772, 0.722]}}, "run_times": ["r²SCAN relaxation and search for lower states of the perfect supercell, in the DFT code (256 atoms): 494 s on 32 vCPUs (AMD EPYC).", "r²SCAN relaxation and search for lower states, in the DFT code (257 atoms): 914 s on 32 vCPUs (AMD EPYC 9755).", "r²SCAN relaxations and searches for lower states under strain of the perfect supercell, in the DFT code, 6 runs (256 atoms): 1,006 to 2,135 s each on 32 vCPUs (AMD EPYC 9755, Intel Xeon 6975P-C).", "r²SCAN relaxations and searches for lower states under strain, in the DFT code (257 atoms): 5,655 s on 32 vCPUs (AMD EPYC 9755).", "r²SCAN saddle search and search for lower states, in the DFT code (257 atoms): 7,865 s on 32 vCPUs (AMD EPYC 9755).", "r²SCAN saddle searches and searches for lower states under strain, in the DFT code, in which at least one calculation stopped for want of memory (257 atoms): 22,521 s on 32 vCPUs (Intel Xeon 6975P-C).", "r²SCAN saddle searches and searches for lower states under strain, in the DFT code (257 atoms): 25,144 s on 32 vCPUs (AMD EPYC).", "HSE06 relaxation and search for lower states of the perfect supercell, in the DFT code (256 atoms): 110 s on one H100.", "HSE06 relaxation and search for lower states, in the DFT code (257 atoms): 120 s on one H100.", "HSE06 saddle search and search for lower states, in the DFT code (257 atoms): 411 s on one H100.", "PBEsol relaxation and search for lower states of the perfect supercell, in the DFT code (256 atoms): 418 s on 32 vCPUs (AMD EPYC 9755).", "PBEsol relaxation and search for lower states, in the DFT code (257 atoms): 405 s on 32 vCPUs (Intel Xeon 6975P-C).", "PBEsol saddle search and search for lower states, in the DFT code, 2 runs (257 atoms): 2,367 to 2,650 s each on 32 vCPUs (AMD EPYC 9755, Intel Xeon 6975P-C).", "DD-r²SCAN relaxation and search for lower states of the perfect supercell, in the DFT code (256 atoms): 155 s on one H100.", "DD-r²SCAN relaxation and search for lower states, in the DFT code (257 atoms): 177 s on one H100.", "DD-r²SCAN saddle search and search for lower states, in the DFT code (257 atoms): 533 s on one H100."]}